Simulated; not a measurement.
{"formula": "CoMnSe2", "space_group": "P-4m2", "property": "infrared spectrum", "method": {"name": "r²SCAN+U+rVV10 (U = 2.3 eV on Co and 1.7 eV on Mn), from the harmonic vibrations at Γ and the Born charges, with those charges from Berry phases, and with the electronic permittivity in HSE06", "program": "dft", "known_error": "In our tests of r²SCAN on 200 measured infrared and Raman lines of 41 crystals, half of the frequencies were within 1.6% and nine in ten within 7%, soft ones worst, but no intensity was compared with a measurement; none of those tests was on a magnet or was in r²SCAN+U+rVV10."}, "notes": ["By symmetry, the optical modes are A1, seen in Raman spectra alone; and 2B2 + 3E, seen in both Raman and infrared spectra.", "Only a few kinds of bond are examined in naming a mode's motion, so it may also stretch others.", "The lines are at their harmonic, transverse frequencies. Stability away from Γ wasn't calculated. Intensities are areas, averaged over directions and for a mole of the formula as it's written. A relative one has the largest as 100, and is null where symmetry forbids the line. Brackets give the direction of the field that is absorbed. Only the main shares of the kinetic energy are given.", "HSE06, or a U, can also open a gap in a crystal that is really a metal, and an insulator's response then doesn't apply to it.", "The remaining notes are on the crystal's structure and ground state.", "Without a U, r²SCAN+rVV10 can turn an insulating sulfide or selenide with moments into a metal, as r²SCAN did GaV₄S₈ in our tests, though most such metals had no gap in HSE06 either.", "r²SCAN+rVV10 can give a metal moments that are too large, or that the real one lacks, and can choose the wrong order.", "r²SCAN puts the magnetic metals Cr, Fe and Co too low in energy beside many of their compounds, so this crystal's energy above the hull may be too high."], "caution": "The crystal's structure or ground state is in some doubt; see the notes after the results.", "structure": {"cell": {"a": 4.071, "c": 5.292}, "sites": [["Co", "1a", 0, 0, 0], ["Mn", "1b", 0.5, 0.5, 0], ["Se", "2g", 0, 0.5, 0.2631]], "relaxed_in": "r²SCAN+rVV10", "starting_structure": "a calculated one from the Alexandria database"}, "values": {"infrared_active_lines": 5, "strongest_line_cm-1": 188, "its_intensity_km_per_mol": 397, "total_intensity_km_per_mol": 592, "highest_polar_longitudinal_frequency_cm-1": 256, "lines": [{"frequency_cm-1": 105, "symmetry": "E (⊥ c)", "relative_intensity": 4, "raman_active": true, "kinetic_energy": "Se 72%, Mn 18%"}, {"frequency_cm-1": 144, "symmetry": "B2 (∥ c)", "relative_intensity": 0, "raman_active": true, "kinetic_energy": "Mn 50%, Co 50%"}, {"frequency_cm-1": 171, "symmetry": "A1", "relative_intensity": null, "raman_active": true, "kinetic_energy": "Se 100%"}, {"frequency_cm-1": 188, "symmetry": "E (⊥ c)", "relative_intensity": 100, "raman_active": true, "kinetic_energy": "Co 66%, Se 34%", "motion": "stretches Co–Se"}, {"frequency_cm-1": 236, "symmetry": "E (⊥ c)", "relative_intensity": 34, "raman_active": true, "kinetic_energy": "Mn 62%, Se 36%", "motion": "stretches Mn–Se"}, {"frequency_cm-1": 240, "symmetry": "B2 (∥ c)", "relative_intensity": 11, "raman_active": true, "kinetic_energy": "Se 42%, Mn 30%, Co 28%", "motion": "stretches Mn–Se and Co–Se"}]}, "ground_state": {"method": "r²SCAN+rVV10", "program": "dft", "energy_above_hull_meV_per_atom": 111, "magnetic_order": "ferrimagnetic"}, "notes_on_the_results": {"notes": ["In r²SCAN+rVV10 the gap is under 0.3 eV, so the crystal was relaxed again in r²SCAN+U+rVV10, with a U of 2.3 eV on Co and 1.7 eV on Mn. These results are for that crystal, and the structure that is given is the one from which it began. The new cell is 4.4% larger, and its gap on the k-mesh is 1.23 eV. In our tests HSE06's electronic permittivity was 5% below the measured one in MnO, and 7 to 25% below PBEsol+U's in four oxides.", "The Born charges, as means over directions and each element's atoms, are 1.78 for Co, 1.65 for Mn and −1.71 for Se. A line's dipole needn't follow from the mean Born charges, since their principal values run from 0.72 to 2.30 for Co, from 1.01 to 1.97 for Mn and from −2.51 to −0.87 for Se.", "The crystal has no gap in r²SCAN+rVV10, and a separate run found one of 1.20 eV in HSE06.", "The remaining notes are on the crystal's structure and ground state.", "The crystal's relaxation moved far from the starting structure.", "Another structure of this formula, one from the Materials Project in space group P-3m1, lies 41 meV per atom below the crystal."]}, "run_times": {"this_property": ["r²SCAN+U+rVV10 single point, 4 runs (4 atoms, spin-polarised): from 6 s (96 k-points) to 7 s (54 k-points, light settings) on 4 vCPUs (Intel Xeon), summing to 26 s.", "r²SCAN+U+rVV10 search for the lowest filling of the orbitals, 2 runs (4 atoms, 32 k-points, spin-polarised, light settings): 8 to 19 s each on 4 vCPUs (Intel Xeon).", "r²SCAN+U+rVV10 relaxation (4 atoms, 200 k-points, spin-polarised, 8 steps): 25 s on 4 vCPUs (Intel Xeon).", "r²SCAN+U+rVV10 relaxation (4 atoms, 392 k-points, spin-polarised, 2 steps): 6 s on 16 vCPUs (Intel Xeon).", "r²SCAN+U+rVV10 single point with band energies, 3 runs (4 atoms, 392 k-points, spin-polarised): from 13 s (bands at 6 k-points) to 17 s (bands at 91 k-points) on 4 vCPUs (Intel Xeon), summing to 45 s.", "r²SCAN+U+rVV10 finite-difference Γ-point phonons with their ground state (4 atoms, 150 k-points, spin-polarised): 51 s on 16 vCPUs (Intel Xeon).", "r²SCAN+U+rVV10 single point with Berry-phase polarisation, 8 runs (4 atoms, 294 k-points, spin-polarised): 12 to 41 s each on 4 vCPUs (Intel Xeon), summing to 2.9 min.", "HSE06 single point (4 atoms, 48 k-points, spin-polarised): 29 s on 16 vCPUs (Intel Xeon).", "HSE06 DFPT permittivity and Born charges with their ground state (4 atoms, 48 k-points, further k-points of its own for the field's response, spin-polarised): 6.2 min on 16 vCPUs (Intel Xeon).", "Together these used 2.4 vCPU-hours."]}}